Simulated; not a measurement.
{"series": "Exchange of hydroxide, oxide or water for HF, to give Ge(IV) with n × fluoride, at a net charge of −2", "what_changes": "the number of ligands, n", "about": "These values are gathered from the members' own records, and the series may have further members that aren't given here. A pair of members is compared in the methods that have both. The methods disagree on it if two put it in opposite orders, each by more than any stated margin, and it's otherwise too close to tell if one is within that margin. Signs are counted likewise. A percentage is null where the mean size is within the margin. Agreement between methods doesn't show that they're right.", "quantities": [{"quantity": "log₁₀ K of exchange, with 12 outer waters", "methods_and_checks": ["Single points in def2-TZVPD and SMD water, with any CCSD(T) in a local approximation (DLPNO) and near its basis limit, on B3LYP-D4's structures and vibrations of the lowest forms that a learned potential proposed, at 25 °C. Any CCSD(T) has ωB97M-V's outer waters. All methods share their arrangements, which scatter by about 6 kJ/mol a solute, so small differences between members may be chance. We found too few measured constants of this sort to check it. As a rough guide, this is the check of our binding constants. Against 553 binding constants that were measured, or follow from measured constants, ωB97M-V's values with 12 outer waters were 2.5 powers of ten off on average (50% of their mean size), with a mean error of +1.8."], "members": [{"member": "n = 1", "note": "[Ge(OH)₆]²⁻ + HF ⇌ [GeF(OH)₅]²⁻ + H₂O.", "ωB97M-V": 6.1, "PBE0-D3(BJ)": 5.2, "r²SCAN-D4": 4.4, "CCSD(T)": 5.7}, {"member": "n = 2", "note": "[GeF(OH)₅]²⁻ + HF ⇌ [GeF₂(OH)₄]²⁻ + H₂O.", "ωB97M-V": 6.2, "PBE0-D3(BJ)": 5.8, "r²SCAN-D4": 4.7, "CCSD(T)": 5.6}, {"member": "n = 3", "note": "[GeF₂(OH)₄]²⁻ + HF ⇌ [GeF₃(OH)₃]²⁻ + H₂O.", "ωB97M-V": 7.0, "PBE0-D3(BJ)": 5.8, "r²SCAN-D4": 5.9, "CCSD(T)": 6.6}, {"member": "n = 4", "note": "[GeF₃(OH)₃]²⁻ + HF ⇌ [GeF₄(OH)₂]²⁻ + H₂O.", "ωB97M-V": 5.9, "PBE0-D3(BJ)": 5.3, "r²SCAN-D4": 4.3, "CCSD(T)": 5.5}, {"member": "n = 5", "note": "[GeF₄(OH)₂]²⁻ + HF ⇌ [GeF₅(OH)]²⁻ + H₂O.", "ωB97M-V": 6.0, "PBE0-D3(BJ)": 5.2, "r²SCAN-D4": 5.0, "CCSD(T)": 5.6}, {"member": "n = 6", "note": "[GeF₅(OH)]²⁻ + HF ⇌ [GeF₆]²⁻ + H₂O.", "ωB97M-V": 4.6, "PBE0-D3(BJ)": 4.1, "r²SCAN-D4": 3.4, "CCSD(T)": 4.4}], "agreement": {"margin": 0.5, "all methods": {"on_each_member's_sign": {"agree": 6, "disagree": 0}, "on_each_pair's_order": {"agree": 7, "disagree": 0, "too_close_to_tell": 8}}, "PBE0-D3(BJ) against ωB97M-V": {"on_each_member's_sign": {"agree": 6, "disagree": 0}, "on_each_pair's_order": {"agree": 7, "disagree": 0, "too_close_to_tell": 8}, "mean_difference": -0.733, "mean_absolute_difference_as_percent_of_the_mean_size": 12.3, "mean_absolute_difference_in_changes_between_members_as_percent_of_their_mean_size": 41.5}, "r²SCAN-D4 against ωB97M-V": {"on_each_member's_sign": {"agree": 6, "disagree": 0}, "on_each_pair's_order": {"agree": 9, "disagree": 0, "too_close_to_tell": 6}, "mean_difference": -1.35, "mean_absolute_difference_as_percent_of_the_mean_size": 22.6, "mean_absolute_difference_in_changes_between_members_as_percent_of_their_mean_size": 40.8}, "CCSD(T) against ωB97M-V": {"on_each_member's_sign": {"agree": 6, "disagree": 0}, "on_each_pair's_order": {"agree": 9, "disagree": 0, "too_close_to_tell": 6}, "mean_difference": -0.4, "mean_absolute_difference_as_percent_of_the_mean_size": 6.7, "mean_absolute_difference_in_changes_between_members_as_percent_of_their_mean_size": 15.4}}}, {"quantity": "log₁₀ K of exchange, with no outer waters", "methods_and_checks": ["Single points in def2-TZVPD and SMD water, with any CCSD(T) in a local approximation (DLPNO) and near its basis limit, on B3LYP-D4's structures and vibrations of the lowest forms that a learned potential proposed, at 25 °C. Each species' form was chosen by ωB97M-V, allowing for outer waters, and so needn't be its lowest without them, or in another method. We found too few measured constants of this sort to check it. As a rough guide, this is the check of our binding constants. Against 553 binding constants that were measured, or follow from measured constants, ωB97M-V's values with no outer waters were 9.3 powers of ten off on average (185% of their mean size), with a mean error of +9.3."], "members": [{"member": "n = 1", "note": "[Ge(OH)₆]²⁻ + HF ⇌ [GeF(OH)₅]²⁻ + H₂O.", "ωB97M-V": 11.5, "PBE0-D3(BJ)": 11.4, "r²SCAN-D4": 11.8, "LC-ωPBE-D3(BJ)": 11.8, "CCSD(T)": 11.1}, {"member": "n = 2", "note": "[GeF(OH)₅]²⁻ + HF ⇌ [GeF₂(OH)₄]²⁻ + H₂O.", "ωB97M-V": 10.9, "PBE0-D3(BJ)": 10.8, "r²SCAN-D4": 11.2, "LC-ωPBE-D3(BJ)": 11.2, "CCSD(T)": 10.4}, {"member": "n = 3", "note": "[GeF₂(OH)₄]²⁻ + HF ⇌ [GeF₃(OH)₃]²⁻ + H₂O.", "ωB97M-V": 10.6, "PBE0-D3(BJ)": 10.4, "r²SCAN-D4": 10.9, "LC-ωPBE-D3(BJ)": 10.9, "CCSD(T)": 10.2}, {"member": "n = 4", "note": "[GeF₃(OH)₃]²⁻ + HF ⇌ [GeF₄(OH)₂]²⁻ + H₂O.", "ωB97M-V": 9.7, "PBE0-D3(BJ)": 9.7, "r²SCAN-D4": 10.1, "LC-ωPBE-D3(BJ)": 10.0, "CCSD(T)": 9.3}, {"member": "n = 5", "note": "[GeF₄(OH)₂]²⁻ + HF ⇌ [GeF₅(OH)]²⁻ + H₂O.", "ωB97M-V": 9.4, "PBE0-D3(BJ)": 9.4, "r²SCAN-D4": 9.8, "LC-ωPBE-D3(BJ)": 9.7, "CCSD(T)": 9.1}, {"member": "n = 6", "note": "[GeF₅(OH)]²⁻ + HF ⇌ [GeF₆]²⁻ + H₂O.", "ωB97M-V": 8.4, "PBE0-D3(BJ)": 8.4, "r²SCAN-D4": 8.9, "LC-ωPBE-D3(BJ)": 8.6, "CCSD(T)": 8.2}], "agreement": {"margin": 0.5, "all methods": {"on_each_member's_sign": {"agree": 6, "disagree": 0}, "on_each_pair's_order": {"agree": 13, "disagree": 0, "too_close_to_tell": 2}}, "PBE0-D3(BJ) against ωB97M-V": {"on_each_member's_sign": {"agree": 6, "disagree": 0}, "on_each_pair's_order": {"agree": 13, "disagree": 0, "too_close_to_tell": 2}, "mean_difference": -0.0667, "mean_absolute_difference_as_percent_of_the_mean_size": 0.7, "mean_absolute_difference_in_changes_between_members_as_percent_of_their_mean_size": 6.7}, "r²SCAN-D4 against ωB97M-V": {"on_each_member's_sign": {"agree": 6, "disagree": 0}, "on_each_pair's_order": {"agree": 13, "disagree": 0, "too_close_to_tell": 2}, "mean_difference": 0.367, "mean_absolute_difference_as_percent_of_the_mean_size": 3.6, "mean_absolute_difference_in_changes_between_members_as_percent_of_their_mean_size": 6.7}, "LC-ωPBE-D3(BJ) against ωB97M-V": {"on_each_member's_sign": {"agree": 6, "disagree": 0}, "on_each_pair's_order": {"agree": 13, "disagree": 0, "too_close_to_tell": 2}, "mean_difference": 0.283, "mean_absolute_difference_as_percent_of_the_mean_size": 2.8, "mean_absolute_difference_in_changes_between_members_as_percent_of_their_mean_size": 2.4}, "CCSD(T) against ωB97M-V": {"on_each_member's_sign": {"agree": 6, "disagree": 0}, "on_each_pair's_order": {"agree": 13, "disagree": 0, "too_close_to_tell": 2}, "mean_difference": -0.367, "mean_absolute_difference_as_percent_of_the_mean_size": 3.6, "mean_absolute_difference_in_changes_between_members_as_percent_of_their_mean_size": 8.6}}}, {"quantity": "the product's shortest bond from the centre to that ligand, in Å", "methods_and_checks": ["B3LYP-D4 in C-PCM water, with no outer waters. Each species' form was chosen by ωB97M-V, allowing for outer waters, and so needn't be its lowest without them, or in another method."], "members": [{"member": "n = 1", "note": "In [GeF(OH)₅]²⁻.", "B3LYP-D4": 1.899}, {"member": "n = 2", "note": "In [GeF₂(OH)₄]²⁻.", "B3LYP-D4": 1.88}, {"member": "n = 3", "note": "In [GeF₃(OH)₃]²⁻.", "B3LYP-D4": 1.874}, {"member": "n = 4", "note": "In [GeF₄(OH)₂]²⁻.", "B3LYP-D4": 1.854}, {"member": "n = 5", "note": "In [GeF₅(OH)]²⁻.", "B3LYP-D4": 1.842}, {"member": "n = 6", "note": "In [GeF₆]²⁻.", "B3LYP-D4": 1.834}]}]}